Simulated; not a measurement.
{"formula": "KIrPtGe2", "space_group": "I-4m2", "property": "plasma frequency and Fermi velocity", "method": {"name": "r²SCAN", "program": "The DFT code and BoltzTraP2 26.3.1", "known_error": "In our tests on 28 metals, its plasma frequencies missed the measured ones by 13% in the median and were mostly too high, most of all in the magnets Fe and FeSn, at 1.7 and 2.6 times the measured."}, "notes": ["BoltzTraP2 interpolated the bands from 1183 irreducible k-points. The sums over the Fermi surface are at 300 K, without spin–orbit coupling. The plasma frequency is Drude's, unscreened. All electrons are taken to have one mean free path λ, which isn't calculated. Correlations that make electrons heavier are left out."], "values": {"plasma_frequency_eV": 3.01, "rms_fermi_velocity_1e5_m_per_s": 6.11, "resistivity_times_mean_free_path_1e-16_ohm_m2": 34.2, "lowest_plasma_frequency_eV": 1.69, "highest_plasma_frequency_eV": 3.49, "resistivity_times_mean_free_path_along_best_axis_1e-16_ohm_m2": 26.5, "resistivity_times_mean_free_path_along_worst_axis_1e-16_ohm_m2": 82.3}, "structure": {"cell": {"a": 4.034, "c": 13.722}, "sites": [["K", "2a", 0, 0, 0], ["Ir", "2c", 0, 0.5, 0.25], ["Pt", "2d", 0, 0.5, 0.75], ["Ge", "4e", 0, 0, 0.3537]], "relaxed_in": "r²SCAN", "starting_structure": "a calculated one from the Alexandria database"}, "ground_state": {"method": "r²SCAN", "program": "dft", "energy_above_hull_meV_per_atom": 0, "magnetic_order": "none"}, "notes_on_the_results": {"notes": ["The plasma frequency is 3.49 eV in the ab plane and 1.69 along c, with a root mean square of 3.01. On their own k-mesh, these sums have 0.21 states per eV and atom at the Fermi level.", "The resistivity times λ is 26.5 × 10⁻¹⁶ Ω m² in the ab plane and 82.3 along c, with a harmonic mean of 34.2."]}, "run_times": {"this_property": ["r²SCAN single point with band energies, 5 runs (5 atoms, 400 k-points): from 19 s (bands at 87 k-points) to 40 s (bands at 320 k-points) on 4 vCPUs (Intel Xeon), summing to 2.7 min.", "r²SCAN single point with band energies, 2 runs (5 atoms, 400 k-points): 5 s (bands at 525 k-points) and 25 s (bands at 1,183 k-points) on 16 vCPUs.", "BoltzTraP2, band interpolation and Boltzmann transport, 4 runs (5 atoms, 5 bands): from 4 s (87 irreducible k-points) to 13 s (1,183 irreducible k-points) on 4 vCPUs (Intel Xeon), summing to 31 s.", "Together these used 21 vCPU-minutes."]}}